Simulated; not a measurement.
{"formula": "Fr2RbBr3", "space_group": "P-3m1", "property": "spin–orbit splittings at the band edges", "method": {"name": "r²SCAN with spin–orbit coupling", "program": "dft", "known_error": "In our tests on 11 semiconductors with no atom heavier than tellurium, r²SCAN's split-off energies were typically 5% under the measured ones (in Carrier and Wei, arXiv:cond-mat/0403409), while its gaps are usually too narrow, and its spin splittings have had only one test against measurement (Sakano et al., arXiv:1205.3005)."}, "notes": ["The bands, and so the gap, were made self-consistent with spin–orbit coupling, with no atom moved.", "The crystal has an inversion, which with time reversal keeps every level twofold, so no band's spins are split.", "The remaining notes are on the crystal's structure and ground state.", "Nearly all the compounds of Fr from which the hull is built are copies of like elements' compounds, so a missing competing phase is likelier than usual.", "The gap of a halide in r²SCAN+rVV10 is typically 25 to 35% too narrow, by our tests.", "With spin–orbit coupling a gap in r²SCAN+rVV10 is usually too narrow, so it needn't be nearer the real one than the gap without."], "caution": "Some of these results are doubtful; see the notes after them.", "structure": {"cell": {"a": 5.053, "c": 12.607}, "sites": [["Fr", "2d", "1/3", "2/3", 0.3238], ["Rb", "1a", 0, 0, 0], ["Br", "1b", 0, 0, 0.5], ["Br", "2d", "1/3", "2/3", 0.8528]], "relaxed_in": "r²SCAN+rVV10", "starting_structure": "a guess, made by putting other elements into another crystal's structure, with its cell estimated from like compounds, by learned potentials and a fit to DFT's volumes"}, "values": {"r²SCAN_gap_without_the_coupling_eV": 4.6, "r²SCAN_gap_with_the_coupling_eV": 4.4, "valence_top_at": "M", "conduction_bottom_at": "Γ", "valence_spin_splitting_meV": 0, "valence_spin_splitting_coefficient_α_eV_Å": 0, "conduction_spin_splitting_meV": 0, "conduction_spin_splitting_coefficient_α_eV_Å": 0}, "ground_state": {"method": "r²SCAN+rVV10", "program": "dft", "energy_above_hull_meV_per_atom": 42, "magnetic_order": "none"}, "notes_on_the_results": {"notes": ["Without the coupling, the valence edge at Γ has three levels within 26 meV. With it, the second pair of levels there lies 29 meV lower than the first, and the third 329 meV lower. The closest fit to one threefold level has a split-off energy of 314 meV. That doesn't count as a value, since without the coupling another level lies only 261 meV beyond them, and may be among those pairs.", "Without the coupling, the conduction edge isn't a threefold level that lies clear of the other bands, so it gets no split-off energy."]}, "run_times": {"this_property": ["r²SCAN single point, 2 runs (6 atoms): 7 s (50 k-points) and 26 s (144 k-points) on 4 vCPUs (Intel Xeon).", "r²SCAN single point with band energies, 2 runs (6 atoms, 50 k-points): 23 s (bands at 22 k-points) and 35 s (bands at 51 k-points) on 4 vCPUs (Intel Xeon).", "r²SCAN+SOC single point with band energies (6 atoms, 50 k-points, with a search for the band edges over many further k-points): 73 s on 16 vCPUs (Intel Xeon).", "Together these used 26 vCPU-minutes."]}}